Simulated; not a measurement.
{"formula": "Pb4(CO3)Cl6·H2O", "space_group": "P2_1/m", "property": "large polarons", "method": {"name": "r²SCAN+rVV10, by Fröhlich's model and Feynman's solution of it, from the band masses, the Born charges and the vibrations at Γ, with the response to a field in r²SCAN", "program": "dft", "known_error": "In our tests on six simple semiconductors and halides, the electrons' coupling lay within 20% of the value that follows from measurements in five (listed by Devreese, arXiv:cond-mat/0004497) and was half of it in CuCl (whose measured phonon we took from memory), and holes, edges of d or f bands and compounds of Pb, Bi or Po weren't tested."}, "notes": ["Spin–orbit coupling is left out. Where an edge is made of the levels of Pb, other than s levels, it can change that carrier's mass severalfold, and the other values change with the mass.", "Masses are in electron masses, at the polar phonons' energy from each band edge, and α is the Fröhlich coupling. The model leaves out short-range forces, which can trap a carrier whatever its α.", "Here k is in the reciprocal vectors of the cell that is given.", "The remaining notes are on the crystal's structure and ground state.", "The gap in r²SCAN+rVV10 is typically 20 to 30% too narrow, by our tests.", "With spin–orbit coupling a gap in r²SCAN+rVV10 is usually too narrow, so it needn't be nearer the real one than the gap without."], "caution": "Some of these results are doubtful; see the notes after them.", "values": {"electron_frohlich_coupling": 3.31, "electron_polaron_binding_meV": 93, "electron_polaron_mass_m_e": 1.1, "hole_frohlich_coupling": 5.94, "hole_polaron_binding_meV": null, "hole_polaron_mass_m_e": null, "mean_longitudinal_polar_phonon_meV": 27}, "structure": {"cell": {"a": 4.176, "b": 9.162, "c": 16.496, "beta": 91.68}, "sites": [["Pb", "2e", 0.2406, 0.25, 0.4631], ["Pb", "2e", 0.2498, 0.25, 0.9856], ["Pb", "4f", 0.3065, 0.5119, 0.7675], ["H", "4f", 0.258, 0.6667, 0.3976], ["C", "2e", 0.9097, 0.25, 0.7446], ["O", "2e", 0.173, 0.25, 0.7883], ["O", "2e", 0.7466, 0.25, 0.5655], ["O", "4f", 0.2094, 0.6273, 0.2788], ["Cl", "2e", 0.2143, 0.25, 0.2821], ["Cl", "2e", 0.7576, 0.25, 0.1043], ["Cl", "4f", 0.2606, 0.5495, 0.0863], ["Cl", "4f", 0.2666, 0.5296, 0.5869]], "relaxed_in": "r²SCAN+rVV10", "starting_structure": "a measured one from the Crystallography Open Database"}, "ground_state": {"method": "r²SCAN+rVV10", "program": "dft", "energy_above_hull_meV_per_atom": 0, "magnetic_order": "none"}, "notes_on_the_results": {"notes": ["ε∞ is 4.40 and ε₀ is 30.2, and 1/ε∞ − 1/ε₀, as a mean over directions, is 0.194. The longitudinal polar modes that screen most lie between 19 and 46 meV.", "Electrons, at a point near k = (0, 0.39, 0.5): the conductivity mass is 0.53, and α uses ⟨√m⟩² = 0.53. Summed over the polar modes, α is 3.31, and with a mean phonon of 27 meV the length √(ħ/2mω) is 16.3 Å. The polaron is bound by 93.1 meV, and its mass is 1.1. Another valley at a point near k = (0, 0, 0.14), 0.14 eV further from the gap, is left out.", "Holes, at the zone-boundary point k = (0, 0, 0.5): the conductivity mass is 1.7, and α uses ⟨√m⟩² = 1.7. Summed over the polar modes, α is 5.94, and with a mean phonon of 27 meV the length √(ħ/2mω) is 9.0 Å. The polaron is bound by 178 meV, and its mass is 22. With the band's anisotropy, the coupling is taken to add to the polaron's mass as α = 6.87 would in a round band. By direction and band, the masses run from about 0.96 to 3.4 or more, so one mass stands for them only roughly. The polaron's binding and mass count as no value, since so strongly coupled a carrier may well trap itself and hop, which a large polaron's model doesn't describe. Another valley at a point near k = (0.49, 0.23, −0.49), 0.09 eV further from the gap, is left out.", "The lowest vibration at Γ, at 12 cm⁻¹, is too near zero to tell whether the crystal would distort."]}, "run_times": {"this_property": ["r²SCAN+rVV10 finite-difference Γ-point phonons with their ground state (34 atoms, 16 k-points): 7.1 min on 16 vCPUs (Intel Xeon).", "r²SCAN DFPT permittivity and Born charges with their ground state (34 atoms, 16 k-points, further k-points of its own for the field's response): 37 s on 16 vCPUs (AMD EPYC).", "r²SCAN+rVV10 single point with band energies, 9 runs (34 atoms, 16 k-points): from 10 s (bands at 10 k-points) to 93 s (bands at 105 k-points) on 16 vCPUs (Intel Xeon), summing to 4.0 min.", "Together these used 3.1 vCPU-hours."]}}